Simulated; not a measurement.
{"formula": "Rb2SnS3", "space_group": "C2/m", "property": "electric field gradients and quadrupole couplings", "method": {"name": "r²SCAN+rVV10", "program": "dft", "known_error": "In our tests on 74 crystals, 83 quadrupole couplings of various elements lay typically 10% from the measured ones, and within 25% four times in five, though small ones can be far off."}, "notes": ["The gradients are for atoms at rest. Vzz is the tensor's principal value of largest size. A coupling is the size of eQVzz/h, for the isotope's tabulated quadrupole moment Q (Stone, IAEA, INDC(NDS)-0833, 2021). A site's number counts its element's sites in the structure's order.", "Spin–orbit coupling is left out, which can move the gradients at and beside Sn. In our tests it moved some heavy elements' by next to nothing, and Bi's in Bi₂Se₃ by over half.", "The remaining notes are on the crystal's structure and ground state.", "The gap in r²SCAN+rVV10 is typically 20 to 30% too narrow, by our tests."], "caution": "Some of these results are doubtful; see the notes after them.", "values": {"sites": {"Rb1": {"Vzz_1e21_V_per_m2": 2.09, "asymmetry": 0.8, "Vzz_axis": "at 49° to its shortest bond (to S)", "isotope": "87Rb", "quadrupole_coupling_size_MHz": 6.74, "highest_NQR_line_MHz": 3.71}, "Rb2": {"Vzz_1e21_V_per_m2": 3.48, "asymmetry": 0.41, "Vzz_axis": "along a", "isotope": "87Rb", "quadrupole_coupling_size_MHz": 11.2, "highest_NQR_line_MHz": 5.77}, "Sn": {"Vzz_1e21_V_per_m2": -14.2, "asymmetry": 0.88}, "S1": {"Vzz_1e21_V_per_m2": -12.6, "asymmetry": 0.5, "isotope": "33S", "quadrupole_coupling_size_MHz": 21.2, "highest_NQR_line_MHz": 11.0}, "S2": {"Vzz_1e21_V_per_m2": 15.9, "asymmetry": 0.13, "isotope": "33S", "quadrupole_coupling_size_MHz": 26.6, "highest_NQR_line_MHz": 13.4}, "S3": {"Vzz_1e21_V_per_m2": 16.3, "asymmetry": 0.08, "isotope": "33S", "quadrupole_coupling_size_MHz": 27.4, "highest_NQR_line_MHz": 13.7}}}, "structure": {"cell": {"a": 13.905, "b": 6.974, "c": 9.815, "beta": 125.46}, "sites": [["Rb", "4i", 0.0815, 0, 0.3648], ["Rb", "4i", 0.3173, 0, 0.1889], ["Sn", "4i", 0.3729, 0, 0.8062], ["S", "4g", 0, 0.2407, 0], ["S", "4i", 0.1924, 0, 0.7736], ["S", "4i", 0.3788, 0, 0.5729]], "relaxed_in": "r²SCAN+rVV10", "starting_structure": "a calculated one, made by putting other elements into a structure from the Materials Project or the Crystallography Open Database and relaxing it with the learned potential PET-OMat"}, "ground_state": {"method": "r²SCAN+rVV10", "program": "dft", "energy_above_hull_meV_per_atom": 0, "magnetic_order": "none"}, "notes_on_the_results": {"notes": ["Where the asymmetry is near 1, Vzz's sign and axis say little."]}, "run_times": {"this_property": ["r²SCAN+rVV10 single point with electric field gradients (12 atoms, 108 k-points): 10 s on 16 vCPUs (Intel Xeon)."]}}